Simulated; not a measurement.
{"formula": "LiFe2P3O10", "space_group": "P2_1/m", "property": "electric field gradients and quadrupole couplings", "method": {"name": "r²SCAN+U (U = 2.5 eV on Fe)", "program": "dft", "known_error": "In our tests on 74 crystals, none a known magnet or with a U, 83 quadrupole couplings lay typically 10% from the measured ones, but small ones can be far off, and in four salts with nearly degenerate d orbitals Fe's Mössbauer splittings were mostly 1.6 to 3 times too large."}, "notes": ["The gradients are for atoms at rest. Vzz is the tensor's principal value of largest size. A coupling is the size of eQVzz/h, for the isotope's tabulated quadrupole moment Q (Stone, IAEA, INDC(NDS)-0833, 2021). A site's number counts its element's sites in the structure's order.", "The gradients are those of the magnetic state, whose order, uneven filling of the orbitals or slight distortion can give a site a gradient or an asymmetry that the structure's symmetry forbids. Where it makes a site's atoms differ, the largest is given. An NQR line leaves out the hyperfine field of that order, which would split it.", "The remaining notes are on the crystal's structure and ground state.", "In our tests on oxides, the gap in r²SCAN with a U missed measured ones by 0.5 eV on average, and was about as often too wide as too narrow.", "r²SCAN+U can choose the wrong magnetic order, or give one to a crystal that really has none."], "caution": "The crystal's structure or ground state is in some doubt; see the notes after the results.", "values": {"sites": {"Li": {"Vzz_1e21_V_per_m2": 0.29, "asymmetry": 0.35, "Vzz_axis": "at 87° to its shortest bond (to O)", "isotope": "7Li", "quadrupole_coupling_size_MHz": 0.277, "highest_NQR_line_MHz": 0.142}, "Fe": {"Vzz_1e21_V_per_m2": 19.0, "asymmetry": 0.07}, "P1": {"Vzz_1e21_V_per_m2": -6.22, "asymmetry": 0.47}, "P2": {"Vzz_1e21_V_per_m2": 6.33, "asymmetry": 0.13}, "P3": {"Vzz_1e21_V_per_m2": 6.74, "asymmetry": 0.15}, "O1": {"Vzz_1e21_V_per_m2": 9.44, "asymmetry": 0.22, "isotope": "17O", "quadrupole_coupling_size_MHz": 5.84, "highest_NQR_line_MHz": 1.74}, "O2": {"Vzz_1e21_V_per_m2": 12.2, "asymmetry": 0.68, "isotope": "17O", "quadrupole_coupling_size_MHz": 7.58, "highest_NQR_line_MHz": 2.12}, "O3": {"Vzz_1e21_V_per_m2": 14.7, "asymmetry": 0.23, "isotope": "17O", "quadrupole_coupling_size_MHz": 9.08, "highest_NQR_line_MHz": 2.7}, "O4": {"Vzz_1e21_V_per_m2": 9.48, "asymmetry": 0.28, "isotope": "17O", "quadrupole_coupling_size_MHz": 5.87, "highest_NQR_line_MHz": 1.73}, "O5": {"Vzz_1e21_V_per_m2": 9.17, "asymmetry": 0.52, "isotope": "17O", "quadrupole_coupling_size_MHz": 5.68, "highest_NQR_line_MHz": 1.63}, "O6": {"Vzz_1e21_V_per_m2": 9.63, "asymmetry": 0.52, "isotope": "17O", "quadrupole_coupling_size_MHz": 5.96, "highest_NQR_line_MHz": 1.71}, "O7": {"Vzz_1e21_V_per_m2": 8.79, "asymmetry": 0.43, "isotope": "17O", "quadrupole_coupling_size_MHz": 5.44, "highest_NQR_line_MHz": 1.58}}}, "structure": {"cell": {"a": 4.596, "b": 8.591, "c": 9.061, "beta": 96.72}, "sites": [["Li", "2a", 0, 0, 0], ["Fe", "4f", 0.0438, 0.0661, 0.3324], ["P", "2e", 0.3323, 0.25, 0.824], ["P", "2e", 0.4627, 0.25, 0.1403], ["P", "2e", 0.6059, 0.25, 0.5345], ["O", "2e", 0.3056, 0.25, 0.4458], ["O", "2e", 0.5578, 0.25, 0.9726], ["O", "2e", 0.5619, 0.25, 0.7081], ["O", "2e", 0.7572, 0.25, 0.235], ["O", "4f", 0.1607, 0.1016, 0.8184], ["O", "4f", 0.2213, 0.6016, 0.4859], ["O", "4f", 0.2831, 0.103, 0.1534]], "relaxed_in": "r²SCAN+U (U = 2.5 eV on Fe)", "starting_structure": "a calculated one from the Materials Project"}, "ground_state": {"method": "r²SCAN+U", "program": "dft", "energy_above_hull_meV_per_atom": 0, "magnetic_order": "antiferromagnetic"}, "notes_on_the_results": {"notes": ["The remaining notes are on the crystal's structure and ground state.", "The electrons with a U may settle in several states, and this is the lowest that a search found in this cell."]}, "run_times": {"this_property": ["r²SCAN+U single point with electric field gradients (32 atoms, 108 k-points, spin-polarised): 81 s on 16 vCPUs (Intel Xeon)."]}}